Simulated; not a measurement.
{"material": "amorphous Si₇₂La₂₈ oxide", "nominal_atomic_percent": {"La": 9.79, "O": 65.03, "Si": 25.17}, "how_its_cells_were_made": "The learned potential PET-MAD-S 1.6 cooled 6 melts of about 102 atoms (starting temperature 3700 to 4100 K) at 81 to 91 K/ps, with its pressure corrected to DFT's, to 45% of their starting temperature, and then to 300 K in a few ps. VASP, in r²SCAN+rVV10 without spin, then relaxed each glass's atoms and volume at 0 K. Springs kept the hot anions from pairing. So fast a quench leaves more disorder than a real glass has, and the composition may really crystallise or unmix.", "cell": "Number 2 of 6. One cell's values scatter about the glass's.", "atoms_in_the_cell": {"La": 10, "O": 65, "Si": 25}, "structure": {"method": "A learned potential's quench, last relaxed in r²SCAN+rVV10 by our DFT code.", "cubic_cell_side_angstrom": 11.281, "positions_angstrom": {"La": [[5.72, 7.41, 1.6], [4.33, 10.49, 10.83], [8.88, 0.57, 10.17], [10.69, 5.07, 3.82], [5.79, 3.0, 11.23], [2.56, 3.94, 5.48], [1.07, 0.82, 8.36], [9.31, 10.97, 6.06], [3.86, 5.45, 8.98], [11.11, 5.46, 9.29]], "O": [[1.45, 8.11, 6.75], [2.59, 9.13, 4.62], [6.03, 6.46, 8.06], [1.35, 6.05, 4.99], [1.71, 10.71, 6.69], [1.74, 5.61, 7.59], [1.36, 3.99, 3.19], [8.99, 0.06, 1.14], [6.78, 2.72, 2.44], [7.06, 7.2, 10.18], [5.9, 6.85, 5.38], [8.74, 5.26, 10.31], [11.22, 1.33, 10.57], [9.92, 8.8, 2.93], [6.41, 9.31, 0.09], [8.77, 4.33, 1.63], [6.26, 5.07, 1.64], [10.47, 10.53, 8.56], [8.57, 1.4, 3.47], [8.56, 6.92, 5.46], [10.7, 6.36, 6.72], [3.13, 4.85, 1.41], [1.65, 2.72, 0.84], [6.32, 4.67, 9.71], [10.58, 11.26, 3.4], [4.88, 10.01, 4.82], [9.33, 8.63, 7.31], [1.15, 9.54, 2.44], [5.55, 0.85, 3.28], [5.86, 10.68, 7.21], [8.67, 9.32, 9.81], [6.69, 2.6, 5.0], [7.19, 7.72, 3.29], [4.24, 9.01, 2.42], [8.53, 7.94, 0.83], [7.88, 4.66, 3.95], [7.23, 9.09, 5.64], [10.41, 6.41, 2.06], [4.32, 5.13, 6.59], [6.94, 4.69, 6.47], [10.69, 3.4, 8.18], [1.87, 5.57, 10.47], [0.08, 9.49, 4.98], [8.55, 6.19, 8.11], [2.74, 2.51, 7.4], [11.07, 8.52, 0.57], [8.17, 2.73, 10.93], [10.85, 7.77, 9.23], [7.14, 0.19, 4.98], [3.39, 0.67, 9.14], [1.97, 7.28, 1.32], [9.13, 3.46, 5.87], [7.98, 0.8, 7.78], [4.11, 6.67, 11.12], [10.59, 2.05, 1.84], [6.3, 0.55, 9.74], [5.37, 1.9, 7.72], [2.24, 9.59, 11.24], [4.43, 1.07, 0.92], [3.2, 0.03, 3.17], [3.52, 2.64, 2.81], [0.34, 3.62, 5.66], [4.03, 3.19, 9.62], [10.67, 1.36, 6.58], [10.66, 3.81, 11.23]], "Si": [[6.4, 0.69, 8.11], [6.17, 10.35, 5.65], [1.07, 6.56, 6.48], [11.15, 9.74, 3.37], [1.55, 9.42, 5.8], [5.77, 5.8, 6.6], [2.71, 6.13, 0.45], [9.02, 4.04, 0.04], [7.65, 3.82, 5.37], [7.21, 7.66, 4.85], [3.72, 9.83, 3.69], [9.24, 7.04, 6.92], [1.35, 8.76, 0.99], [9.98, 9.01, 8.81], [10.52, 2.98, 6.64], [7.33, 5.87, 9.26], [0.11, 2.4, 0.46], [7.36, 4.24, 2.44], [7.7, 8.51, 10.84], [9.62, 0.84, 2.36], [2.37, 3.56, 2.04], [3.9, 2.06, 8.45], [4.17, 1.15, 2.52], [9.97, 7.86, 1.58], [6.94, 1.53, 3.78]]}}, "density": {"method": "The volume that VASP's r²SCAN+rVV10 gave after the learned potential's quench.", "known_error": "It was 4% from the measured density (root mean square) in 45 oxide glasses and dense films.", "g_per_cm3": 3.62}, "thermal_conductivity": {"method": "Calculated by the harmonic theory of Allen and Feldman, in r²SCAN+rVV10 without spin, by our plane-wave PAW DFT code. That relaxed the cell's atoms again at its volume, to 0.003 eV/Å, and found its force constants by perturbation theory, at 500 eV and Γ. They were interpolated to 4×4×4 wavevectors, with the long-ranged forces of the Born charges. A mode's diffusivity sums its couplings to the others by the heat flux, and we gave that sum's delta function a Gaussian's standard deviation of 1.3 meV, which is four spacings of the lower half of the modes. The modes have Bose–Einstein statistics, and the structure is frozen at every temperature. Anharmonicity, the long free paths of sound waves, any electrons' heat and a film's interfaces are left out.", "known_error": "It usually reads low, and it failed its check on films. For about 55 bulk oxide glasses at room temperature, it gave a median 0.8 of the measured value, and 0.65 to 1.1 for eight in ten. About a quarter of those were measured as diffusivities, which we multiplied by our own heat capacities. For 19 oxide and nitride films the median was 0.8 too, but that range was 0.5 to 1.6, and it predicted the changes between one laboratory's films no better than assuming none. In–Zn and In–Ga–Zn oxides read 0.45 to 0.75, and no oxide of Hf or Zr could be checked. Other temperatures are nearly unchecked, and the cold values can be much lower still, as Si₃N₄'s was at 100 K.", "cautions": ["Some of these results are doubtful; see the notes after them."], "at_300_k_w_per_m_k": 0.688, "along_x_y_and_z_at_300_k_w_per_m_k": [0.673, 0.745, 0.645], "by_temperature_w_per_m_k": {"100 K": 0.379, "150 K": 0.497, "200 K": 0.58, "250 K": 0.641, "300 K": 0.688, "400 K": 0.752, "500 K": 0.793, "600 K": 0.82}, "notes_on_the_results": {"cautions": ["In this cell, some interpolated modes away from Γ are imaginary, and are left out."]}}, "dielectric_response": {"method": "Perturbation theory in r²SCAN+rVV10 by our DFT code, on a shifted 2×2×2 mesh, with the ions' part from the harmonic modes at Γ. One soft mode can dominate that part in a cell.", "known_error": "These weren't themselves checked against measurements. In 356 oxide cells both constants were a median 2% above those of a method in VASP, whose static constant erred by about 25% against measured oxides. That one was 1.6 to 1.8 times too high for five of nine films with much La or Zr, and only 0.4 to 0.6 of the four highest measured constants, those of Nb₂O₅, SrTa₂O₆, LaLuO₃ and a bismuth borate.", "electronic_dielectric_constant": 2.77, "static_dielectric_constant": 11.5, "mean_born_charges_e": {"La": 3.94, "O": -1.87, "Si": 3.29}}, "run_times": ["r²SCAN+rVV10 relaxation, perturbation theory with a field and Allen–Feldman sums in our DFT code (100 atoms): 437 s on 16 vCPUs (AMD EPYC)."]}